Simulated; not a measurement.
{"formula": "SrRhZn2", "space_group": "R-3m", "property": "optical response and colour of a metal", "method": {"name": "r²SCAN", "program": "dft", "known_error": "In our tests on 21 metals, its reflectance near 633 nm missed the measured one by 4 percentage points in the median, but by 19 to 28 in copper, TiN and AuAl₂, and in an earlier test by 38 in VN."}, "notes": ["The spectrum is that of independent particles, without local fields or spin–orbit coupling. The free electrons' damping isn't calculated, but taken as 0.1 eV. The transitions between bands are smeared by 0.1 eV, and their lifetimes, which would smooth peaks and dips, are left out.", "A reflectance is a flat surface's at normal incidence, and the colour is that of its mirror reflection in daylight. They and ε are means over polarisations. The film is free-standing and has that mean ε, and the sunlight is AM1.5G. The sphere is far smaller than the wavelength, and a value for a range is a mean over photon energy. The dip is the lowest clear local minimum from 390 to 750 nm, and its place is only rough.", "The lowest plasmon is taken as the first energy at which ε₁ rises through zero with an ε₂ under 2, or under 5 if that zero is sharp. The strongest peak of energy loss can lie far higher. Over 8 eV ε₁ often grazes zero, so the plasmon can be many eV wide, and another zero could have counted. Its energy hasn't been tested against measurement."], "caution": "The crystal's structure or ground state is in some doubt; see the notes after the results.", "values": {"unscreened_plasma_energy_of_free_electrons_eV": 4.12, "least_unscreened_plasma_energy_over_polarisations_eV": 2.07, "polarisation_of_plasmon_and_onset": "across c", "lowest_plasmon_eV": 11.5, "interband_onset_eV": null, "reflectance_percent": {"450 nm": 55, "550 nm": 61, "633 nm": 60, "650 nm": 60}, "permittivity_at_633_nm": {"ε1": -7.1, "ε2": 17}, "dip_in_reflectance": {"wavelength_nm": 440, "reflectance_percent": 55}, "interband_ε2": {"0.5 eV": 68, "0.75 eV": 35, "1 eV": 17, "1.25 eV": 18, "1.5 eV": 17, "2 eV": 16, "3 eV": 7.2, "5 eV": 2.9}, "plasmonic_quality_−ε1/ε2_at_633_nm": 0.42, "colour_CIELAB": {"L*": 82, "a*": -2, "b*": 4, "C*": 5}, "sunlight_absorbed_by_an_opaque_piece_percent": 39, "daylight_through_a_10_nm_film_percent": 31, "width_of_hyperbolic_range_eV": 0.15, "absorption_of_a_small_sphere_in_water_um2_per_um3": {"400 to 700 nm": 20, "700 to 1350 nm": 4.6}, "mean_interband_ε2_from_800_to_2500_nm": 27}, "structure": {"cell": {"a": 4.3, "c": 16.251}, "sites": [["Sr", "3a", 0, 0, 0], ["Rh", "3b", 0, 0, 0.5], ["Zn", "6c", 0, 0, 0.1962]], "relaxed_in": "r²SCAN", "starting_structure": "a calculated one from the Alexandria database"}, "ground_state": {"method": "r²SCAN", "program": "dft", "energy_above_hull_meV_per_atom": 17, "magnetic_order": "none"}, "notes_on_the_results": {"notes": ["The free electrons' plasma energy is 4.12 eV (4.8 across c and 2.1 along c). The plasmon is given for light polarised across c, where the crystal conducts best. That polarisation's ε₁ first rises through zero at 5.51 eV, but with an ε₂ of 2.5 that is too damped to count as a plasmon. With such a loss a zero counts only if its width is under a fifth of its energy, and this one's width is 3.41 eV. The lowest zero that is sharp, or has little loss, is the plasmon at 11.50 eV.", "Up to 8 eV, the mean ε₂ of the transitions between bands has a local peak of 4.9 at 5.6 eV. For light polarised across c, the ε₂ of the transitions between bands is already over 1 at 0.3 eV, the lowest energy that is looked at, so no onset is given. A clear window, in which it stays under 1 just above the plasmon, is looked for only where the plasmon lies under 5 eV.", "At 633 nm, by axis, ε is −13 + 18i across c and 5.3 + 14i along c. Depending on the polarisation, it reflects 69% across c and 43% along c, a contrast of 26 points.", "Between 0.5 and 5 eV, a small sphere of it in water absorbs with its most prominent peak at 3.80 eV, where its cross-section for each volume is 117 μm² per μm³ and ε is −3.5 + 2.8i for the polarisation that absorbs most. The sphere's plasmon needs ε₁ near −3.5 and a small ε₂.", "From 0.94 eV to 1.09 eV the crystal is hyperbolic: ε₁ is negative for one polarisation and positive for another, and in both larger in size than ε₂. The loss matters least at 0.99 eV, where ε is −34 + 26i across c and 6.8 + 5.1i along c. Its lower end is set by the positive ε₁, and just beyond it ε is 5.7 + 5.8i along c. Its upper end is set by the negative ε₁, and just beyond it ε is −23 + 24i across c.", "The remaining notes are on the crystal's structure and ground state.", "The crystal lies 17 meV per atom above another structure of this formula, one from Alexandria in space group Pnma."]}, "run_times": {"this_property": ["r²SCAN single point with independent-particle optics (4 atoms, 700 k-points, 175-point k-mesh for the optics, 62 bands, k·p interpolation between the k-points): 35 s on 4 vCPUs (Intel Xeon)."]}}